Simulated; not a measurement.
{"formula": "WO3", "space_group": "P2_1/c", "property": "relaxed structure and ground state", "method": {"name": "r²SCANh", "program": "dft", "in_general": "The crystal is relaxed with density functional theory in a plane-wave PAW code, using r²SCANh, a hybrid of r²SCAN with a tenth of exact exchange, with spin. DFT starts from a learned potential's guess (PET-MAD or PET-OMat) where that lies near the starting structure, and from the starting structure too where the guess goes far. A few collinear magnetic orders are tried wherever a moment survives, and the relaxation keeps the starting symmetry unless such an order lowers it. All this is at 0 K, for perfectly ordered crystals, without zero-point energy, spin–orbit coupling, a Hubbard U or long-range dispersion forces. Here r²SCAN relaxes each crystal first and searches its magnetic orders. r²SCANh then relaxes it again on a coarser k-mesh, and its energy is corrected to the usual mesh by the change that r²SCAN shows between the two. That leaves an error of about 2 meV per atom in an insulator, and up to 20 in a metal. Where both functionals give a crystal no moments and a gap of over 0.15 eV, and r²SCAN shows that the coarser mesh displaces its structure, that is corrected in the same way."}, "structure": {"cell": {"a": 7.32, "b": 7.553, "c": 10.595, "beta": 133.11}, "sites": [["W", "4e", 0.0319, 0.0317, 0.281], ["W", "4e", 0.4671, 0.5273, 0.7166], ["O", "4e", 0.0225, 0.2401, 0.7372], ["O", "4e", 0.2148, 0.0075, 0.9953], ["O", "4e", 0.2247, 0.0346, 0.5052], ["O", "4e", 0.2777, 0.5322, 0.2772], ["O", "4e", 0.2784, 0.5318, 0.7792], ["O", "4e", 0.5029, 0.7401, 0.2225]], "relaxed_in": "r²SCANh", "starting_structure": "a measured one from the Crystallography Open Database", "before_relaxation": {"space_group": "P2_1/c", "cell": {"a": 7.306, "b": 7.54, "c": 10.527, "beta": 133.06}, "sites": [["W", "4e", 0.0269, 0.0353, 0.2807], ["W", "4e", 0.4606, 0.5269, 0.7141], ["O", "4e", 0.0219, 0.2432, 0.7318], ["O", "4e", 0.2088, 0.016, 0.9944], ["O", "4e", 0.2219, 0.0383, 0.5046], ["O", "4e", 0.2813, 0.5364, 0.2839], ["O", "4e", 0.2919, 0.535, 0.7894], ["O", "4e", 0.4992, 0.7395, 0.2152]]}}, "values": {"volume_Å3_per_atom": 13.36, "density_g_per_cm3": 7.2, "formation_energy_eV_per_atom": -2.274, "band_gap_eV": 2.82, "least_direct_gap_eV": 2.82, "magnetic_order": "none"}, "measured": ["Measured at an unlisted temperature: a = 7.306 Å, b = 7.540 Å, c = 10.527 Å and β = 133.06° (Loopstra and Rietveld, Acta Crystallographica B 25, 1420, 1969; COD 2106382). The relaxed volume is 0.9% larger. In the measured cell, the relaxed fractional coordinates put every atom within 0.09 Å of its measured place."], "notes_on_the_results": {"notes": ["Relaxed WO₃: space group P2_1/c, 32 atoms in the primitive cell, 13.36 Å³ per atom, 7.20 g/cm³", "Neighbours: W1 and W2 have 6 O at 1.75 to 2.17 Å [WO₆ octahedron, uneven bonds, angles 79 to 101°]. O1, O2, O3 and O6 have 2 W (1 at 1.75 to 1.77 and 1 at 2.07 to 2.17 Å) (159 to 166° apart). O4 and O5 have 2 W at 1.88 to 1.90 Å (159 to 162° apart). The shortest W–W distance is 3.71 Å.", "The strongest bonds, judged by their lengths, form a three-dimensional network, which would be layers without the W–O bonds of 2.17 Å or more.", "DFT ends in this structure both from the starting structure and from a learned potential's guess. Those two relaxations were in r²SCAN, from whose result r²SCANh went on.", "Formation energy: −2.274 eV per atom, from bcc W (space group Im-3m) and O₂ molecules.", "Magnetism: no moments.", "r²SCAN had relaxed the crystal to 13.41 Å³ per atom.", "Band gap (r²SCANh): 2.82 eV, direct, at Γ. On this structure r²SCAN's gap is 2.09 eV, and direct."]}, "run_times": {"this_calculation": ["The learned potential PET-MAD, first guess at the structure, which DFT may not use (32 atoms): 19 s on 4 vCPUs (Intel Xeon).", "r²SCAN single point, 3 runs (32 atoms): from 7 s (24 k-points, spin-polarised) to 20 s (96 k-points) on 16 vCPUs, summing to 38 s.", "r²SCAN single point, 2 runs (32 atoms): 14 s (16 k-points) and 18 s (96 k-points) on 4 vCPUs (AMD EPYC).", "r²SCAN relaxation, 2 runs (32 atoms, 3×3×3 k-mesh): 10 s (6 steps) and 35 s (9 steps) on 16 vCPUs (Intel Xeon).", "r²SCANh relaxation (32 atoms, 16 k-points, 6 steps): 70 s on 16 vCPUs (AMD EPYC).", "r²SCAN single point with band energies (32 atoms, 24 k-points, bands at 46 k-points): 12 s on 16 vCPUs (AMD EPYC).", "r²SCAN single point with band energies (32 atoms, 24 k-points, bands at 5 k-points): 12 s on 4 vCPUs (AMD EPYC 9R45).", "r²SCANh single point (32 atoms, 24 k-points): 43 s on 16 vCPUs (Intel Xeon).", "Together these used 60 vCPU-minutes."]}}